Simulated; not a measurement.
{"formula": "SrCaIn2Br6", "space_group": "R3", "property": "Bader charges", "method": {"name": "r²SCAN+rVV10, with Bader's analysis of the density", "program": "our DFT code", "known_error": "In our tests on over 100 crystals, our DFT code's and VASP's mean charges of an element differed by 0.01 e in the median, and by about 0.3 e at most, in perchlorates, where our DFT code's match a calculation with all the electrons."}, "notes": ["A Bader charge is not an oxidation state: in a salt it's usually smaller, and in an alloy it also counts how the atoms share the space.", "Our own script averages the atoms' charges, and gives any maximum of the density on a bond between two like atoms of a non-metal or metalloid to those atoms.", "The remaining notes are on the crystal's structure and ground state.", "The gap of a halide in r²SCAN+rVV10 is typically 25 to 35% too narrow, by our tests."], "structure": {"cell": {"a": 8.011, "c": 19.342}, "sites": [["Sr", "3a", 0, 0, 0], ["Ca", "3a", 0, 0, 0.498], ["In", "3a", 0, 0, 0.28], ["In", "3a", 0, 0, 0.7812], ["Br", "9b", 0.0743, 0.3427, 0.5694], ["Br", "9b", 0.0798, 0.7153, 0.0708]], "relaxed_in": "r²SCAN+rVV10", "starting_structure": "a calculated one from the Alexandria database"}, "values": {"mean_charges_e": {"Sr": 1.59, "Ca": 1.57, "In": 0.75, "Br": -0.78}, "mean_basin_volumes_Å3": {"Sr": 19.4, "Ca": 13.8, "In": 34.7, "Br": 42.4}}, "ground_state": {"method": "r²SCAN+rVV10", "program": "our DFT code", "energy_above_hull_meV_per_atom": 55, "magnetic_order": "none"}, "run_times": {"this_property": ["Our DFT code, r²SCAN+rVV10 single point with Bader charges (10 atoms, 5×5×5 k-mesh): 62 s on 4 vCPUs (Intel Xeon)."]}}